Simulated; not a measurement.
{"formula": "Ba2IrAgN", "space_group": "P4/mmm", "property": "Bader charges", "method": {"name": "r²SCAN+rVV10, with Bader's analysis of the density", "program": "our DFT code", "known_error": "In our tests on over 100 crystals, our DFT code's and VASP's mean charges of an element differed by 0.01 e in the median, and by about 0.3 e at most, in perchlorates, where our DFT code's match a calculation with all the electrons."}, "notes": ["A Bader charge is not an oxidation state: in a salt it's usually smaller, and in an alloy it also counts how the atoms share the space.", "Our own script averages the atoms' charges, and gives any maximum of the density on a bond between two like atoms of a non-metal or metalloid to those atoms.", "Electrons between the atoms, as in an electride, count as an atom's unless the density has a maximum there.", "The values leave out spin–orbit coupling."], "values": {"mean_charges_e": {"Ba": 1.24, "Ir": -0.35, "Ag": -0.85, "N": -1.28}, "mean_basin_volumes_Å3": {"Ba": 26.1, "Ir": 27.9, "Ag": 32.3, "N": 12.2}}, "structure": {"cell": {"a": 5.758, "c": 3.763}, "sites": [["Ba", "2e", 0, 0.5, 0.5], ["Ir", "1a", 0, 0, 0], ["Ag", "1c", 0.5, 0.5, 0], ["N", "1b", 0, 0, 0.5]], "relaxed_in": "r²SCAN+rVV10", "starting_structure": "a calculated one from the Open Quantum Materials Database"}, "ground_state": {"method": "r²SCAN+rVV10", "program": "our DFT code", "energy_above_hull_meV_per_atom": 0, "magnetic_order": "none"}, "run_times": {"this_property": ["Our DFT code, r²SCAN+rVV10 single point with Bader charges (5 atoms, 648 k-points): 21 s on 4 vCPUs (AMD EPYC)."]}}